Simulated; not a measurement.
{"formula": "Cs2TbYS4", "space_group": "P-3m1", "property": "relaxed structure and formation energy", "method": {"name": "r²SCAN+rVV10", "program": "our DFT code"}, "notes": ["A learned potential took the relaxation's first steps, and DFT finished it. No distortion of lower symmetry was looked for, except any that an order of spins or orbitals brings, so the crystal may be unstable against one.", "The hull is built from a list of measured and predicted phases of these elements, in the same method. Most of those were relaxed by a learned potential and then loosely by DFT, which in a few left the potential's cell as it was.", "A label such as S1 counts that element's sites, in the structure's order.", "The formation energy is relative to bcc Cs, hcp Tb (taken without spin, though weak 5d moments would lower that metal by about 20 meV per atom in r²SCAN with 4f frozen), hcp Y (ferromagnetic in r²SCAN+rVV10, unlike the real metal; the moments lower that metal by about 40 meV per Y atom) and orthorhombic S₈.", "Our list of phases has no other structure of this formula, so none was compared.", "Tb is calculated as trivalent, with its 4f electrons held in the core, so their moment and levels are left out. Its PAW file is pslibrary's, regenerated with an added f projector that was set by agreement with VASP.", "Holding 4f in the core leaves false steps in formation energy from one lanthanide to the next. The energy above the hull mostly cancels these steps. A frozen 4f shell overstates the lanthanides' contraction. In our r²SCAN tests against measured cells, insulators' volumes were typically 2% too large with Pr or Nd and 1 to 2% too small with Dy to Tm, against 0.5% too large with Y, La or Lu.", "The gap in r²SCAN+rVV10 is usually too narrow, but the 4f levels that are left out, above all Pr's and Tb's, can really lie inside a wide gap, and make the real one narrower still."], "values": {"formation_energy_eV_per_atom": -2.18, "energy_above_hull_meV_per_atom": 0, "band_gap_eV": 2.5, "gap_is_direct": false, "least_direct_gap_eV": 3.1, "density_g_per_cm3": 4.65, "volume_Å3_per_atom": 28.67, "magnetic_order_without_4f_moments": "none", "dimensions_of_bonding": 3, "is_polar": false, "nearest_neighbours_Å": {"Tb–S": 2.77, "Y–S": 2.77, "Cs–S": 3.45}, "neighbours": {"Cs": "6 S at 3.45 Å [distorted CsS₆ trigonal prism]", "Tb": "6 S at 2.77 Å [TbS₆ octahedron, angles 86 to 94°]", "Y": "6 S at 2.77 Å [YS₆ octahedron, angles 85 to 95°]", "S1": "3 Y at 2.77 Å and 3 Cs at 3.45 Å", "S2": "3 Tb at 2.77 Å and 3 Cs at 3.45 Å"}, "lowest_mixture_of_other_formulas": [{"formula": "CsTbS2", "space_group": "P6_3/mmc", "share_of_atoms": 0.5, "formation_energy_eV_per_atom": -2.178, "structure_is_from": "the Materials Project"}, {"formula": "CsYS2", "space_group": "P6_3/mmc", "share_of_atoms": 0.5, "formation_energy_eV_per_atom": -2.181, "structure_is_by_analogy": true}], "energy_above_that_mixture_meV_per_atom": 0}, "structure": {"cell": {"a": 4.066, "c": 16.018}, "sites": [["Cs", "2d", "1/3", "2/3", 0.2503], ["Tb", "1a", 0, 0, 0], ["Y", "1b", 0, 0, 0.5], ["S", "2d", "1/3", "2/3", 0.5916], ["S", "2d", "1/3", "2/3", 0.9078]], "relaxed_in": "r²SCAN+rVV10", "before_relaxation": {"source": "a calculated one from the Open Quantum Materials Database", "space_group": "P-3m1", "cell": {"a": 4.107, "c": 16.069}, "sites": [["Cs", "2d", "1/3", "2/3", 0.2501], ["Tb", "1a", 0, 0, 0], ["Y", "1b", 0, 0, 0.5], ["S", "2d", "1/3", "2/3", 0.5913], ["S", "2d", "1/3", "2/3", 0.9084]]}}, "notes_on_the_results": {"notes": ["Through its 6 S, Tb shares edges with 6 Tb. Through its 6 S, Y shares edges with 6 Y. That count leaves out Cs.", "No moments survive from a start with parallel spins.", "The band gap is indirect, from Γ to M. The least direct gap lies at M."], "on_the_method": {"known_error": "On compounds with a large volume per atom in our tests, it missed measured formation enthalpies by 0.06 eV per atom and volumes by 1.7% on average. Its competing phases and elements may have used any of our builds. Put on one zero, their energies agreed within 0.13 meV per atom in nine of ten, but about one magnetic run in fifty ended in another state."}}, "run_times": {"relaxation_and_ground_state": ["The learned potential PET-OMat, first guess at the structure, which DFT may not use (8 atoms): 7 s on 4 vCPUs (AMD EPYC).", "Our DFT code, r²SCAN+rVV10 single point, 2 runs (8 atoms): 11 s (225 k-points) and 16 s (72 k-points, spin-polarised) on 4 vCPUs (Intel Xeon).", "Our DFT code, r²SCAN+rVV10 relaxation (8 atoms, 72 k-points, 4 steps): 10 s on 4 vCPUs (Intel Xeon).", "Our DFT code, r²SCAN+rVV10 single point with band energies, 2 runs (8 atoms, 72 k-points): 12 s (bands at 11 k-points) and 14 s (bands at 59 k-points) on 4 vCPUs (Intel Xeon).", "Together these used 4.7 vCPU-minutes."]}}